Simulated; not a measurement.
{"formula": "LaYPdAg", "space_group": "Amm2", "property": "Bader charges", "method": {"name": "r²SCAN, with Bader's analysis of the density", "program": "our DFT code", "known_error": "In our tests on over 100 crystals, our DFT code's and VASP's mean charges of an element differed by 0.01 e in the median, and by about 0.3 e at most, in perchlorates, where our DFT code's match a calculation with all the electrons."}, "notes": ["A Bader charge is not an oxidation state: in a salt it's usually smaller, and in an alloy it also counts how the atoms share the space.", "Our own script averages the atoms' charges, and gives any maximum of the density on a bond between two like atoms of a non-metal or metalloid to those atoms.", "Electrons between the atoms, as in an electride, count as an atom's unless the density has a maximum there."], "structure": {"cell": {"a": 4.825, "b": 3.91, "c": 10.739}, "sites": [["La", "2a", 0, 0, 0], ["Y", "2b", 0.5, 0, 0.2768], ["Pd", "2a", 0, 0, 0.7251], ["Ag", "2b", 0.5, 0, 0.5634]], "relaxed_in": "r²SCAN", "starting_structure": "a calculated one from the Alexandria database"}, "values": {"mean_charges_e": {"La": 1.35, "Y": 1.61, "Pd": -1.61, "Ag": -1.35}, "mean_basin_volumes_Å3": {"La": 23.9, "Y": 18.1, "Pd": 30.3, "Ag": 29.1}}, "ground_state": {"method": "r²SCAN", "program": "our DFT code", "energy_above_hull_meV_per_atom": 44, "magnetic_order": "none"}, "run_times": {"this_property": ["Our DFT code, r²SCAN single point with Bader charges (4 atoms, 2,058 k-points): 59 s on 4 vCPUs (AMD EPYC)."]}}